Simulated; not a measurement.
{"formula": "C18H14N2S4", "space_group": "P2_1/c", "property": "relaxed structure and formation energy", "method": {"name": "r²SCAN+rVV10", "program": "dft", "known_error": "On molecular and organic crystals with hydrogen in our tests, none with a Hubbard U, it put 14 formation energies 0.1 eV per atom below their measured enthalpies, and made volumes 5% too small, on average. Its competing phases and elements may have used any of our builds. Put on one zero, their energies agreed within 0.13 meV per atom in nine of ten, but about one magnetic run in fifty ended in another state."}, "notes": ["The hull is built from a list of measured and predicted phases of these elements, in the same method. Most of those were relaxed by a learned potential and then loosely by DFT, which in a few left the potential's cell as it was.", "The formation energy leaves out zero-point energy, which matters with so much hydrogen.", "The cohesive energy is relative to free atoms, and not to free molecules.", "An organic compound can lie far above the hull and still keep, since its bonds change only over high barriers.", "The groups are judged by their atoms' distances, and leave out bonds to metals.", "A label such as C1 counts that element's sites, in the structure's order.", "The formation energy is relative to graphite, H₂ molecules, N₂ molecules and orthorhombic S₈.", "Our list of phases has no other structure of this formula, so none was compared.", "In a crystal of molecules, the gap in r²SCAN+rVV10 was typically 35 to 45% narrower than by G₀W₀ in our tests."], "structure": {"cell": {"a": 8.457, "b": 12.661, "c": 7.951, "beta": 103.66}, "sites": [["C", "4e", 0.0236, 0.0532, 0.2125], ["C", "4e", 0.0561, 0.515, 0.4521], ["C", "4e", 0.1207, 0.1223, 0.472], ["C", "4e", 0.1605, 0.1655, 0.6404], ["C", "4e", 0.1849, 0.6178, 0.1322], ["C", "4e", 0.1944, 0.0506, 0.2416], ["C", "4e", 0.2455, 0.7232, 0.2131], ["C", "4e", 0.2558, 0.0945, 0.4069], ["C", "4e", 0.3257, 0.1694, 0.7026], ["H", "4e", 0.0753, 0.1918, 0.7141], ["H", "4e", 0.1658, 0.7123, 0.6534], ["H", "4e", 0.1851, 0.6157, -0.0051], ["H", "4e", 0.2524, 0.7227, 0.352], ["H", "4e", 0.2631, 0.5531, 0.194], ["H", "4e", 0.3671, 0.7389, 0.1948], ["H", "4e", 0.3911, 0.1976, 0.8277], ["N", "4e", 0.0204, 0.5953, 0.1462], ["S", "4e", 0.2579, 0.0038, 0.0633], ["S", "4e", 0.4333, 0.1206, 0.5584]], "relaxed_in": "r²SCAN+rVV10", "before_relaxation": {"source": "a measured one from the Crystallography Open Database", "space_group": "P2_1/c", "cell": {"a": 8.506, "b": 13.054, "c": 7.966, "beta": 104.21}, "sites": [["C", "4e", 0.0232, 0.0551, 0.2102], ["C", "4e", 0.0558, 0.516, 0.4548], ["C", "4e", 0.119, 0.1229, 0.4704], ["C", "4e", 0.1592, 0.1655, 0.6393], ["C", "4e", 0.187, 0.6171, 0.137], ["C", "4e", 0.1922, 0.0511, 0.2434], ["C", "4e", 0.2523, 0.7172, 0.2179], ["C", "4e", 0.253, 0.0942, 0.4087], ["C", "4e", 0.3223, 0.1679, 0.7031], ["H", "4e", 0.0841, 0.1886, 0.6982], ["H", "4e", 0.1855, 0.7278, 0.6604], ["H", "4e", 0.1893, 0.6174, 0.0158], ["H", "4e", 0.252, 0.7169, 0.3383], ["H", "4e", 0.2566, 0.5619, 0.1935], ["H", "4e", 0.3613, 0.7265, 0.2066], ["H", "4e", 0.3718, 0.1936, 0.8121], ["N", "4e", 0.0217, 0.5978, 0.1502], ["S", "4e", 0.2572, 0.0006, 0.0695], ["S", "4e", 0.4308, 0.1186, 0.5621]]}}, "values": {"formation_energy_eV_per_atom": 0.058, "energy_above_hull_meV_per_atom": 225, "cohesive_energy_eV_per_atom": 5.03, "band_gap_eV": 2.37, "gap_is_direct": false, "least_direct_gap_eV": 2.54, "density_g_per_cm3": 1.55, "volume_Å3_per_atom": 10.88, "magnetic_order": "none", "covalent_groups_of_non_metals_per_formula_unit": {"C18H14N2S4": 1}, "dimensions_of_bonding": 0, "is_polar": false, "nearest_neighbours_Å": {"C–H": 1.08, "C–C": 1.37, "C–N": 1.37, "C–S": 1.72}, "neighbours": {"C1 and C3": "1 N at 1.37 to 1.38 Å and 2 C at 1.41 Å", "C2, C6 and C8": "2 C at 1.40 to 1.41 Å (106 to 111° apart) and 1 S at 1.72 to 1.74 Å", "C4": "1 H at 1.08 Å and 2 C at 1.37 and 1.41 Å (C–C–C 111°)", "C5": "2 H at 1.09 Å (107° apart), 1 N at 1.45 Å and 1 C at 1.52 Å (N–C–C 112°)", "C7": "3 H at 1.09 Å and 1 C at 1.52 Å", "C9": "1 H at 1.08 Å, 1 C at 1.37 Å and 1 S at 1.74 Å (C–C–S 113°)", "H1, H2, H3, H4, H5, H6 and H7": "1 C at 1.08 to 1.09 Å", "N": "3 C (1 at 1.37, 1 at 1.38 and 1 at 1.45 Å)", "S1 and S2": "2 C at 1.72 to 1.74 Å (90 to 91° apart)"}, "lowest_mixture_of_other_formulas": [{"formula": "C", "share_of_atoms": 0.434}, {"formula": "(NH4)2S5", "space_group": "P2_1/c", "share_of_atoms": 0.296, "formation_energy_eV_per_atom": -0.3, "structure_is_from": "the Materials Project"}, {"formula": "CH4", "space_group": "I-43m", "share_of_atoms": 0.197, "formation_energy_eV_per_atom": -0.258, "structure_is_from": "the Materials Project"}, {"formula": "(NH4)2S", "space_group": "Fm-3m", "share_of_atoms": 0.072, "formation_energy_eV_per_atom": -0.377, "structure_is_from": "OQMD"}], "energy_above_that_mixture_meV_per_atom": 225}, "measured": ["Measured at 295 K: a = 8.506 Å, b = 13.054 Å, c = 7.966 Å and β = 104.21° (Huang et al., ACS applied materials & interfaces, 2019; COD 4514455). The relaxed volume is 3.5% smaller. In the measured cell, the relaxed fractional coordinates put every atom but H within 0.10 Å of its measured place, and every H within 0.26 Å. A measured place of H is often rough, above all where it was found with X-rays, which hardly see H and put it too near the atom that it is bonded to.", "Measured: volume 11.28 Å³/atom (295 K, diffraction)."], "notes_on_the_results": {"notes": ["DFT reaches this structure both by itself and after a learned potential has taken the relaxation's first steps. No distortion of lower symmetry was looked for, except any that an order of spins or orbitals brings, so the crystal may be unstable against one.", "The strongest bonds, judged by their lengths, form separate C₁₈H₁₄N₂S₄ groups, and the shortest contact between those is H–H at 2.24 Å. Between atoms other than H it is C–N at 3.28 Å.", "No moments survive from a start with parallel spins.", "The band gap is indirect, from the zone-boundary point k = (0.5, 0.5, −0.5) to the zone-boundary point k = (0.5, 0, 0). The least direct gap lies at the zone-boundary point k = (0.5, 0, 0). Here k is in the reciprocal axes of the conventional cell."]}, "run_times": {"relaxation_and_ground_state": ["The learned potential PET-MAD, first guess at the structure, which DFT may not use (76 atoms): 62 s on 4 vCPUs (AMD EPYC).", "r²SCAN+rVV10 single point, 2 runs (76 atoms, 12 k-points, spin-polarised): 15 to 29 s each on 16 vCPUs (Intel Xeon).", "r²SCAN+rVV10 relaxation, 5 runs (76 atoms): from 11 s (48 k-points, 2 steps) to 55 s (12 k-points, 10 steps) on 16 vCPUs, summing to 2.3 min.", "r²SCAN+rVV10 single point with band energies, 3 runs (76 atoms, 12 k-points): from 14 s (bands at 10 k-points) to 59 s (bands at 39 k-points) on 16 vCPUs, summing to 92 s.", "Together these used 77 vCPU-minutes."]}}